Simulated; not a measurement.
{"formula": "Ag2SbAsTe4", "space_group": "P2/m", "property": "electric field gradients and quadrupole couplings", "method": {"name": "r²SCAN+rVV10", "program": "dft", "known_error": "In our tests on 74 crystals, 83 quadrupole couplings of various elements lay typically 10% from the measured ones, and within 25% four times in five, though small ones can be far off."}, "notes": ["Spin–orbit coupling is left out, which can move the gradients at and beside Sb and Te. In our tests it moved some heavy elements' by next to nothing, and Bi's in Bi₂Se₃ by over half."], "caution": "Some of these results are doubtful; see the notes after them.", "values": {"sites": null}, "structure": {"cell": {"a": 7.266, "b": 4.238, "c": 7.316, "beta": 109.84}, "sites": [["Ag", "1a", 0, 0, 0], ["Ag", "1f", 0, 0.5, 0.5], ["Sb", "1e", 0.5, 0.5, 0], ["As", "1g", 0.5, 0, 0.5], ["Te", "2m", 0.2431, 0, 0.7387], ["Te", "2n", 0.2493, 0.5, 0.2582]], "relaxed_in": "r²SCAN+rVV10", "starting_structure": "a calculated one from the Alexandria database"}, "ground_state": {"method": "r²SCAN+rVV10", "program": "dft", "energy_above_hull_meV_per_atom": 29, "magnetic_order": "none"}, "notes_on_the_results": {"notes": ["The gradients are for atoms at rest. Vzz is the tensor's principal value of largest size, in 10²¹ V/m², and η its asymmetry. C_Q is the size of eQVzz/h, for ⁷⁵As, which has spin 3/2 and Q = +311 mb (Stone, IAEA, INDC(NDS)-0833, 2021). A site's number counts its element's sites in the structure's order. None is given as a value, since a gradient at As didn't settle.", "The gradient at As didn't settle, since its Vzz of about −0.93 changes by 0.26 on a coarser mesh of k-points.", "Vzz at other sites: Ag1 +0.20, Ag2 +0.33 (with η = 0.87, so of unsure sign), Sb +0.44, Te1 +2.25, Te2 +2.91. Vzz at Sb is unsure, since it changes much with the k-points.", "At another element's site that isn't called unsure, a coarser mesh of k-points may change the gradient by up to a quarter, or by 0.04 × 10²¹ V/m² where it is small."]}, "run_times": {"this_property": ["r²SCAN+rVV10 single point with electric field gradients, 2 runs (8 atoms): 25 s (960 k-points) and 36 s (1,936 k-points) on 16 vCPUs (AMD EPYC)."]}}